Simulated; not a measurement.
{"formula": "YSc2Cu2", "space_group": "P4/mbm", "property": "magnetic ground state among collinear orders", "method": {"name": "r²SCAN", "program": "dft", "known_error": "On metals with no moment on V to Ni or in an f shell in our tests, it told rightly whether a magnet has a net moment or is an antiferromagnet in 4 of 7, gave moments to 7 of 18 that have no magnetic order, and made weak magnets' moments several times too large. Its competing phases and elements may have used any of our builds. Put on one zero, their energies agreed within 0.13 meV per atom in nine of ten, but about one magnetic run in fifty ended in another state."}, "values": {"magnetic_order": "none", "kind_of_order_is_decided_in_this_method": true, "net_moment_μB_per_formula_unit": 0.0}, "structure": {"cell": {"a": 7.513, "c": 3.601}, "sites": [["Y", "2a", 0, 0, 0], ["Sc", "4h", 0.1597, 0.6597, 0.5], ["Cu", "4g", 0.3786, 0.8786, 0]], "relaxed_in": "r²SCAN", "starting_structure": "a calculated one from the Alexandria database"}, "ground_state": {"method": "r²SCAN", "program": "dft", "energy_above_hull_meV_per_atom": 103}, "notes_on_the_results": {"notes": ["No lower state came from starting with parallel or opposed spins."]}}